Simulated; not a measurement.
{"formula": "Ni2FeGa", "space_group": "P4/mmm", "property": "relaxed structure and formation energy", "method": {"name": "r²SCAN", "program": "dft", "known_error": "On magnetic metals in our tests, it missed measured formation enthalpies by 0.08 eV per atom and volumes by 2% on average. Its competing phases and elements may have used any of our builds. Put on one zero, their energies agreed within 0.13 meV per atom in nine of ten, but about one magnetic run in fifty ended in another state."}, "notes": ["A learned potential took the relaxation's first steps, and DFT finished it. No distortion of lower symmetry was looked for, except any that an order of spins or orbitals brings, so the crystal may be unstable against one.", "The hull is built from a list of measured and predicted phases of these elements, in the same method. Most of those were relaxed by a learned potential and then loosely by DFT, which in a few left the potential's cell as it was.", "In our tests the cohesive energies of 22 transition metals missed by 0.4 eV per atom on average, and a compound carries its elements' errors in proportion.", "The states at the Fermi level are averaged over about 0.1 eV.", "r²SCAN puts the magnetic metals Cr, Fe and Co too low in energy beside many of their compounds, so one that has been made can seem unstable, most of all where that element is among its competing phases. In our tests, the formation energies of CoSb, Co₂P, Zr₂Co, HfCo₂, FeGe, FeSi and Cr₃Si lay about 0.1 to 0.2 eV per atom above measured ones, but those of Pt's alloys with Cr or Fe (CrPt₃, FePt, FePt₃ and Fe₃Pt) lay about as far below.", "r²SCAN can give a metal moments that are too large, or that the real one lacks, and can choose the wrong order."], "values": {"formation_energy_eV_per_atom": -0.211, "energy_above_hull_meV_per_atom": 50, "cohesive_energy_eV_per_atom": 4.41, "band_gap_eV": 0.0, "states_at_fermi_level_per_eV_per_atom": 0.39, "unenhanced_sommerfeld_coefficient_mJ_per_K2_per_mol_of_atoms": 0.92, "density_g_per_cm3": 8.65, "volume_Å3_per_atom": 11.66, "magnetic_order": "ferromagnetic", "kind_of_order_is_decided_in_this_method": true, "net_moment_μB_per_formula_unit": 3.91, "dimensions_of_bonding": 3, "is_polar": false, "nearest_neighbours_Å": {"Ni–Fe": 2.52, "Ni–Ga": 2.52}, "neighbours": {"Ni": "4 Fe at 2.52 Å, 4 Ga at 2.52 Å and 4 Ni at 2.61 Å [cuboctahedron]", "Fe": "8 Ni at 2.52 Å and 4 Ga at 2.61 Å [cuboctahedron]", "Ga": "8 Ni at 2.52 Å and 4 Fe at 2.61 Å [cuboctahedron]"}, "shortest_distances_of_other_pairs_Å": {"Fe–Fe": 3.41, "Ga–Ga": 3.41}, "lowest_mixture_of_other_formulas": [{"formula": "Ni13Ga9", "space_group": "C2/m", "share_of_atoms": 0.611, "formation_energy_eV_per_atom": -0.376, "structure_is_from": "the Materials Project"}, {"formula": "FeNi", "space_group": "P4/mmm", "share_of_atoms": 0.246, "formation_energy_eV_per_atom": -0.105, "structure_is_from": "the Materials Project"}, {"formula": "Fe8Ni", "space_group": "I4/mmm", "share_of_atoms": 0.143, "formation_energy_eV_per_atom": -0.044, "structure_is_from": "Alexandria"}], "energy_above_that_mixture_meV_per_atom": 50}, "measured": ["Measured on Ni2FeGa (orthorhombic martensite): saturation moment per atom 0.792 μB (5 K)."], "structure": {"cell": {"a": 3.698, "c": 3.412}, "sites": [["Ni", "2e", 0, 0.5, 0.5], ["Fe", "1a", 0, 0, 0], ["Ga", "1c", 0.5, 0.5, 0]], "relaxed_in": "r²SCAN", "before_relaxation": {"source": "a calculated one from the Open Quantum Materials Database", "space_group": "P4/mmm", "cell": {"a": 3.597, "c": 3.621}, "sites": [["Ni", "2e", 0, 0.5, 0.5], ["Fe", "1a", 0, 0, 0], ["Ga", "1c", 0.5, 0.5, 0]]}}, "notes_on_the_results": {"notes": ["The formation energy is relative to ferromagnetic fcc Ni, ferromagnetic bcc Fe and α-Ga.", "Another structure of this formula, one built by analogy with a form of Ni₂MnGa, in space group I4/mmm, lies 25 meV per atom below the crystal. That structure has a formation energy of −0.237 eV per atom and 11.7 Å³ per atom, and is listed with 4 atoms in its primitive cell. On its own mesh of k-points, that structure's gap is zero in r²SCAN."]}, "run_times": {"relaxation_and_ground_state": ["The learned potential PET-OMat, first guess at the structure, which DFT may not use (4 atoms): 11 s on 4 vCPUs (AMD EPYC).", "r²SCAN single point, 13 runs: from 7 s (4 atoms, 200 k-points, spin-polarised) to 56 s (16 atoms, 160 k-points, spin-polarised, light settings) on 4 vCPUs (Intel Xeon), summing to 3.3 min.", "r²SCAN single point (8 atoms, 960 k-points, spin-polarised): 19 s on 16 vCPUs (Intel Xeon).", "r²SCAN relaxation (4 atoms, 864 k-points, spin-polarised, 6 steps): 25 s on 4 vCPUs (Intel Xeon).", "r²SCAN relaxation, 3 runs (spin-polarised): from 7 s (4 atoms, 4,394 k-points, 5 steps) to 23 s (8 atoms, 432 k-points, 7 steps) on 16 vCPUs, summing to 46 s.", "r²SCAN single point with band energies (4 atoms, 4,394 k-points, bands at 398 k-points, spin-polarised): 24 s on 16 vCPUs (Intel Xeon).", "Together these used 39 vCPU-minutes."]}}